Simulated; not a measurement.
{"formula": "NaLaNb2O7", "space_group": "I-4m2", "property": "refractive index and optical absorption", "method": {"name": "r²SCAN by independent particles, moved to HSE06's gap, without excitons, local fields, phonons or spin–orbit coupling", "program": "dft", "known_error": "In our tests on 54 crystals with direct gaps over 1.2 eV, it missed the refractive index measured below the gap by 3% on average, while Abbe numbers were about a quarter too high, and absorption near the edge was often only half the measured."}, "notes": ["r²SCAN misplaces the f levels of La, so the transitions from or to them are unreliable.", "The onsets share the error of HSE06's gap. In our tests on 25 oxides of early transition metals to which it gave 2 to 4 eV, HSE06 missed the measured gap, mostly an edge of absorption, by 0.4 eV on average, and was usually too wide.", "The remaining notes are on the crystal's structure and ground state.", "The gap in r²SCAN is typically 20 to 30% too narrow, by our tests."], "structure": {"cell": {"a": 3.889, "c": 21.342}, "sites": [["Na", "2a", 0, 0, 0], ["La", "2c", 0, 0.5, 0.25], ["Nb", "4f", 0, 0.5, 0.6432], ["O", "2d", 0, 0.5, 0.75], ["O", "4e", 0, 0, 0.1626], ["O", "4e", 0, 0, 0.3361], ["O", "4f", 0, 0.5, 0.56]], "relaxed_in": "r²SCAN", "starting_structure": "a calculated one from the Materials Project"}, "values": {"refractive_index_at_long_wavelengths": 2.01, "electronic_permittivity": 4.03, "refractive_index_at_589_nm": 2.06, "refractive_index_at_589_nm_by_polarisation": {"across c": 2.05, "along c": 2.08}, "birefringence_at_long_wavelengths": 0.036, "birefringence_at_589_nm": 0.028, "abbe_number": 28, "onset_of_direct_absorption_at_1_per_μm_eV": 4.3, "onset_above_band_gap_eV": 1.23, "onset_of_direct_absorption_at_10_per_μm_eV": 5.09, "direct_absorption_at_589_nm_per_μm": 0, "efficiency_of_an_ideal_solar_cell_0.5_μm_thick_by_direct_absorption_percent": 0.2}, "ground_state": {"method": "r²SCAN", "program": "dft", "energy_above_hull_meV_per_atom": 53, "magnetic_order": "none"}, "notes_on_the_results": {"notes": ["Every transition is moved up by 1.01 eV, which makes the least direct gap 3.33 eV, as in HSE06. The band gap in HSE06 is 3.07 eV, and without phonons nothing is absorbed between the two.", "The transition across r²SCAN's least direct gap, at Γ, is weak: its Kane energy 2|p|²/m is 0.04 eV, as a mean over polarisations (0.06 across c and 0.00 along c). That is summed over the 2 transitions within about 0.03 eV of the lowest. The first transition at that point whose mean Kane energy is 1 eV or more lies 0.99 eV higher.", "Direct absorption that is under 1 per μm, but can still matter in a thick piece, begins at the least direct gap of 3.33 eV.", "Some polarisation reaches 1 per μm at 4.29 eV, and at 5.47 eV all of them do, a spread of 1.18 eV. By axis, it is first reached at 4.29 eV across c and 5.47 eV along c.", "Up to 10 eV, the mean ε₂, smoothed by 0.1 eV, has a peak of 6.8 at 7.1 eV.", "Sunlight (AM1.5G) offers 1.5 mA/cm² above the band gap of 3.07 eV, of which a film 500 nm thick on a mirror, with no reflection at its front, absorbs 0.1 by direct transitions. With only the radiative loss of a perfect absorber with that gap, a film's efficiency would be 0.2%."]}, "run_times": {"this_property": ["HSE06 single point with band energies (11 atoms, 72 k-points, bands at 1 k-point): 16 s on 16 vCPUs (Intel Xeon).", "r²SCAN single point with independent-particle optics (11 atoms, 100 k-points, 50-point k-mesh for the optics, 101 bands, k·p interpolation between the k-points): 56 s on 4 vCPUs (Intel Xeon).", "r²SCAN single point with independent-particle optics (11 atoms, 100 k-points, 1 k-point for the optics, 39 empty bands): 19 s on 4 vCPUs (Intel Xeon).", "Together these used 9.3 vCPU-minutes."]}}